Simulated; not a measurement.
{"formula": "Zr3PdZn8", "space_group": "R3m", "property": "relaxed structure and formation energy", "method": {"name": "r²SCAN", "program": "dft", "known_error": "On alloys and other crystals with few anions or none in our tests, it missed measured formation enthalpies by 0.05 eV per atom and volumes by 1.5% on average. Its competing phases and elements may have used any of our builds. Put on one zero, their energies agreed within 0.13 meV per atom in nine of ten, but about one magnetic run in fifty ended in another state."}, "notes": ["A learned potential took the relaxation's first steps, and DFT finished it. No distortion of lower symmetry was looked for, except any that an order of spins or orbitals brings, so the crystal may be unstable against one.", "The hull is built from a list of measured and predicted phases of these elements, in the same method. Most of those were relaxed by a learned potential and then loosely by DFT, which in a few left the potential's cell as it was.", "In our tests the cohesive energies of 22 transition metals missed by 0.4 eV per atom on average, and a compound carries its elements' errors in proportion.", "The states at the Fermi level are averaged over about 0.1 eV.", "A label such as Zr1 counts that element's sites, in the structure's order.", "The formation energy is relative to ω-Zr (lower in r²SCAN than its usual form), fcc Pd (ferromagnetic in r²SCAN, unlike the real metal; the moments lower that metal by about 10 meV per Pd atom) and hcp Zn.", "Our list of phases has no other structure of this formula, so none was compared.", "r²SCAN can give a metal moments that are too large, or that the real one lacks, and can choose the wrong order."], "caution": "Some of these results are doubtful; see the notes after them.", "structure": {"cell": {"a": 5.096, "c": 25.276}, "sites": [["Zr", "3a", 0, 0, 0], ["Zr", "3a", 0, 0, 0.1269], ["Zr", "3a", 0, 0, 0.5063], ["Pd", "3a", 0, 0, 0.6251], ["Zn", "3a", 0, 0, 0.3146], ["Zn", "3a", 0, 0, 0.8154], ["Zn", "9b", 0.1662, 0.8338, 0.3979], ["Zn", "9b", 0.1663, 0.8337, 0.8992]], "relaxed_in": "r²SCAN", "before_relaxation": {"source": "a calculated one from the Alexandria database", "space_group": "R3m", "cell": {"a": 5.159, "c": 25.369}, "sites": [["Zr", "3a", 0, 0, 0], ["Zr", "3a", 0, 0, 0.1255], ["Zr", "3a", 0, 0, 0.5066], ["Pd", "3a", 0, 0, 0.6249], ["Zn", "3a", 0, 0, 0.3147], ["Zn", "3a", 0, 0, 0.8148], ["Zn", "9b", 0.1659, 0.8341, 0.3981], ["Zn", "9b", 0.1664, 0.8336, 0.8985]]}}, "values": {"formation_energy_eV_per_atom": -0.373, "energy_above_hull_meV_per_atom": 21, "cohesive_energy_eV_per_atom": 3.12, "band_gap_eV": 0.0, "states_at_fermi_level_per_eV_per_atom": 0.33, "unenhanced_sommerfeld_coefficient_mJ_per_K2_per_mol_of_atoms": 0.77, "density_g_per_cm3": 7.91, "volume_Å3_per_atom": 15.79, "magnetic_order": "ferromagnetic", "kind_of_order_is_decided_in_this_method": false, "net_moment_μB_per_formula_unit": 1.63, "dimensions_of_bonding": 3, "is_polar": true, "nearest_neighbours_Å": {"Zn–Zn": 2.54, "Zr–Zn": 2.94, "Pd–Zn": 2.96}, "neighbours": {"Zr1": "12 Zn (3 at 2.94, 3 at 2.98 and 6 at 3.03 Å), 3 Pd at 3.12 Å and 1 Zr at 3.21 Å", "Zr2": "12 Zn (3 at 2.99, 6 at 3.00 and 3 at 3.05 Å) and 4 Zr (3 at 3.16 and 1 at 3.21 Å)", "Zr3": "12 Zn (6 at 2.96, 3 at 3.00 and 3 at 3.11 Å), 1 Pd at 3.00 Å and 3 Zr at 3.16 Å", "Pd": "12 Zn (6 at 2.96, 3 at 3.00 and 3 at 3.06 Å) and 4 Zr (1 at 3.00 and 3 at 3.12 Å)", "Zn1": "6 Zn (3 at 2.55 and 3 at 2.57 Å), 3 Zr at 2.98 Å and 3 Pd at 3.00 Å [icosahedron]", "Zn2": "6 Zn (3 at 2.58 and 3 at 2.59 Å) and 6 Zr (3 at 2.99 and 3 at 3.00 Å) [icosahedron]", "Zn3": "6 Zn at 2.54 to 2.59 Å, 5 Zr (2 at 3.00, 2 at 3.03 and 1 at 3.11 Å) and 1 Pd at 3.06 Å [icosahedron]", "Zn4": "6 Zn (2 at 2.54, 3 at 2.55 and 1 at 2.58 Å), 4 Zr (1 at 2.94, 2 at 2.96 and 1 at 3.05 Å) and 2 Pd at 2.96 Å [icosahedron]"}, "lowest_mixture_of_other_formulas": [{"formula": "ZrZn2", "space_group": "Fd-3m", "share_of_atoms": 0.5, "formation_energy_eV_per_atom": -0.374, "structure_is_from": "the Materials Project"}, {"formula": "ZrZn3", "space_group": "P6_3/mmc", "share_of_atoms": 0.333, "formation_energy_eV_per_atom": -0.322, "structure_is_from": "the Materials Project"}, {"formula": "PdZn", "space_group": "P4/mmm", "share_of_atoms": 0.167, "formation_energy_eV_per_atom": -0.596, "structure_is_from": "the Materials Project"}], "energy_above_that_mixture_meV_per_atom": 21}, "notes_on_the_results": {"notes": ["The magnetic order is undecided, since the lowest states are too close to rank with confidence."]}, "run_times": {"relaxation_and_ground_state": ["The learned potential PET-MAD, first guess at the structure, which DFT may not use (12 atoms): 16 s on 4 vCPUs (AMD EPYC).", "r²SCAN single point, 3 runs (12 atoms): from 15 s (256 k-points, light settings) to 31 s (256 k-points, spin-polarised, light settings) on 4 vCPUs (AMD EPYC), summing to 65 s.", "r²SCAN single point, 10 runs (spin-polarised): from 19 s (24 atoms, 128 k-points, light settings) to 1.8 min (48 atoms, 64 k-points, light settings) on 16 vCPUs (AMD EPYC), summing to 6.7 min.", "r²SCAN relaxation (12 atoms, 242 k-points, spin-polarised, 5 steps): 15 s on 16 vCPUs (AMD EPYC).", "r²SCAN single point (12 atoms, 256 k-points, spin-polarised, light settings): 2.0 min on 4 vCPUs (AMD EPYC).", "r²SCAN single point with band energies (12 atoms, 512 k-points, bands at 150 k-points, spin-polarised): 36 s on 16 vCPUs (AMD EPYC).", "Together these used 2.2 vCPU-hours."]}}